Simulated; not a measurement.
{"series": "Wet etching of ScCl₂(H₂O)–NHSc(OH)₂(H₂O), with 3 further water molecules", "what_changes": "the etchant", "about": "These values are gathered from the members' own records, and the series may have further members that aren't given here. A pair of members is compared in the methods that have both. The methods disagree on it if two put it in opposite orders, each by more than any stated margin, and it's otherwise too close to tell if one is within that margin. Signs are counted likewise. A percentage is null where the mean size is within the margin. Agreement between methods doesn't show that they're right.", "quantities": [{"quantity": "the free-energy barrier at 25 °C, in kJ/mol, as the largest rise from the separate reactants, their complex or an intermediate", "methods_and_checks": ["Each cluster is a free molecule, whose name gives the bond that breaks after a dash, or as atoms 1 and 2 of its SMILES, and one step's rate isn't a film's etch rate. The functionals' values are def2-TZVPD single points by PySCF 2.15.1, in SMD water unless another continuum is named, on B3LYP-D4's structures, which a learned potential proposed, and with B3LYP-D4's vibrations. Any CCSD(T) is Psi4 1.11's DLPNO, with MP2's correction to the basis limit and ωB97M-V's solvation. The separate reactants are the cluster alone, and the etchant with its waters, each at 1 mol/L but for water, which is pure. Every method's barrier is along the path whose top is the lowest found by ωB97M-V, though it may start from a minimum beside that path, and every method's highest free energy is on that same path, which needn't be the lowest by the other methods. These calculations missed their check against measurements. ωB97M-V's barriers are 13 kJ/mol (17%) off on average for molecules in water, and order 49 of 53 clearly different pairs rightly, but its differences are about as far off as the measured ones are large. Against films' etch rates it's 27 kJ/mol (30%) off for Si, Ge and their compounds, and 44 (54%) too low for metals' oxides. It orders only 24 of 35 clear pairs of films rightly, and wrongly makes nitride faster than silica in dilute HF, and Ge slower than Si in H₂O₂.", "A metal starts with at most four neighbours here, fewer than it has in many solids, and so may react far more easily than its film. Its levels include its uptake of water, which is taken to be fast, so they aren't like for like with a nonmetal's. It can take up only the case's own few waters, which it shares with any second metal, so it may still have too few.", {"for": ["OH⁻", "H₃O⁺ (hydrolysis)"], "about": "Water's own path also runs in such a bath, so a barrier above water's doesn't mean that this etchant slows the step."}, {"for": ["HF with H₃O⁺", "HCl"], "about": "The etchant's parts start together, and the cost of bringing them together from a dilute bath is left out."}], "members": [{"member": "water", "note": "Hydrolysis. The cluster's form has NH₂(Sc)(Sc) and OH(Sc) in place of the named form's NH(Sc)(Sc) and OH₂(Sc), since none was found that is clearly lower by ωB97M-V.", "ωB97M-V": 68.6, "PBE0-D3(BJ)": 58.5, "r²SCAN-D4": 52.8, "LC-ωPBE-D3(BJ)": 64.0, "ωB97M-V in C-PCM": 73.2}, {"member": "OH⁻", "note": "Hydrolysis. The cluster's form has NH₂(Sc)(Sc) and OH(Sc) in place of the named form's NH(Sc)(Sc) and OH₂(Sc), since none was found that is clearly lower by ωB97M-V.", "ωB97M-V": 54.0, "PBE0-D3(BJ)": 55.8, "r²SCAN-D4": 44.5, "LC-ωPBE-D3(BJ)": 54.3, "ωB97M-V in C-PCM": 63.3}, {"member": "H₃O⁺ (hydrolysis)", "note": "Hydrolysis. The cluster's form has NH₂(Sc)(Sc) and OH(Sc) in place of the named form's NH(Sc)(Sc) and OH₂(Sc), since none was found that is clearly lower by ωB97M-V.", "ωB97M-V": 67.3, "PBE0-D3(BJ)": 59.0, "r²SCAN-D4": 56.3, "LC-ωPBE-D3(BJ)": 66.3, "ωB97M-V in C-PCM": 72.5}, {"member": "HF", "note": "Binding first. The cluster's form has NH₂(Sc)(Sc) and OH(Sc) in place of the named form's NH(Sc)(Sc) and OH₂(Sc), since none was found that is clearly lower by ωB97M-V.", "ωB97M-V": 71.9, "PBE0-D3(BJ)": 58.7, "r²SCAN-D4": 54.8, "LC-ωPBE-D3(BJ)": 63.6, "ωB97M-V in C-PCM": 76.7}, {"member": "F⁻", "note": "Binding first. The cluster's form has NH₂(Sc)(Sc) and OH(Sc) in place of the named form's NH(Sc)(Sc) and OH₂(Sc), since none was found that is clearly lower by ωB97M-V.", "ωB97M-V": 63.3, "PBE0-D3(BJ)": 54.9, "r²SCAN-D4": 50.7, "LC-ωPBE-D3(BJ)": 59.1, "ωB97M-V in C-PCM": 75.5}, {"member": "HF₂⁻", "note": "Binding first. The cluster's form has NH₂(Sc)(Sc) and OH(Sc) in place of the named form's NH(Sc)(Sc) and OH₂(Sc), since none was found that is clearly lower by ωB97M-V. Its record lists a doubt.", "ωB97M-V": 60.9, "PBE0-D3(BJ)": 50.3, "r²SCAN-D4": 51.0, "LC-ωPBE-D3(BJ)": 57.6, "ωB97M-V in C-PCM": 61.9}, {"member": "HF with H₃O⁺", "note": "Binding first. Its zero leaves out the coming together of HF and H₃O⁺ from a dilute bath, whose free energy is +21 kJ/mol by ωB97M-V at 1 mol/L, from three waters round each. The cluster's form has NH₂(Sc)(Sc) and OH(Sc) in place of the named form's NH(Sc)(Sc) and OH₂(Sc), since none was found that is clearly lower by ωB97M-V. Its record lists a doubt.", "ωB97M-V": 69.5, "PBE0-D3(BJ)": 65.2, "r²SCAN-D4": 62.0, "LC-ωPBE-D3(BJ)": 72.1, "ωB97M-V in C-PCM": 78.0}, {"member": "H₃PO₄", "note": "Binding first. The cluster's form has NH₂(Sc)(Sc) and OH(Sc) in place of the named form's NH(Sc)(Sc) and OH₂(Sc), since none was found that is clearly lower by ωB97M-V. Its record lists a doubt.", "ωB97M-V": 72.7, "PBE0-D3(BJ)": 73.3, "r²SCAN-D4": 67.6, "LC-ωPBE-D3(BJ)": 78.3, "ωB97M-V in C-PCM": 75.3}, {"member": "HCl", "note": "Binding first. Its zero leaves out the coming together of Cl⁻ and H₃O⁺ from a dilute bath, whose free energy is +22 kJ/mol by ωB97M-V at 1 mol/L, from three waters round each. The cluster's form has NH₂(Sc)(Sc) and OH(Sc) in place of the named form's NH(Sc)(Sc) and OH₂(Sc), since none was found that is clearly lower by ωB97M-V.", "ωB97M-V": 71.4, "PBE0-D3(BJ)": 60.9, "r²SCAN-D4": 53.7, "LC-ωPBE-D3(BJ)": 66.1, "ωB97M-V in C-PCM": 83.7}, {"member": "H₂O₂, keeping its O–O bond", "note": "Binding first. The cluster's form has NH₂(Sc)(Sc) and OH(Sc) in place of the named form's NH(Sc)(Sc) and OH₂(Sc), since none was found that is clearly lower by ωB97M-V. Its record lists a doubt.", "ωB97M-V": 60.6, "PBE0-D3(BJ)": 55.8, "r²SCAN-D4": 53.3, "LC-ωPBE-D3(BJ)": 61.7, "ωB97M-V in C-PCM": 63.0}], "agreement": {"margin": 4.0, "all methods": {"on_each_member's_sign": {"agree": 10, "disagree": 0}, "on_each_pair's_order": {"agree": 8, "disagree": 3, "too_close_to_tell": 34}}, "PBE0-D3(BJ) against ωB97M-V": {"on_each_member's_sign": {"agree": 10, "disagree": 0}, "on_each_pair's_order": {"agree": 17, "disagree": 1, "too_close_to_tell": 27}, "mean_difference": -6.78, "mean_absolute_difference_as_percent_of_the_mean_size": 11.0, "mean_absolute_difference_in_changes_between_members_as_percent_of_their_mean_size": 81.4}, "r²SCAN-D4 against ωB97M-V": {"on_each_member's_sign": {"agree": 10, "disagree": 0}, "on_each_pair's_order": {"agree": 19, "disagree": 0, "too_close_to_tell": 26}, "mean_difference": -11.4, "mean_absolute_difference_as_percent_of_the_mean_size": 17.2, "mean_absolute_difference_in_changes_between_members_as_percent_of_their_mean_size": 73.1}, "LC-ωPBE-D3(BJ) against ωB97M-V": {"on_each_member's_sign": {"agree": 10, "disagree": 0}, "on_each_pair's_order": {"agree": 25, "disagree": 0, "too_close_to_tell": 20}, "mean_difference": -1.71, "mean_absolute_difference_as_percent_of_the_mean_size": 5.5, "mean_absolute_difference_in_changes_between_members_as_percent_of_their_mean_size": 70.3}, "ωB97M-V in C-PCM against ωB97M-V": {"on_each_member's_sign": {"agree": 10, "disagree": 0}, "on_each_pair's_order": {"agree": 22, "disagree": 0, "too_close_to_tell": 23}, "mean_difference": 6.29, "mean_absolute_difference_as_percent_of_the_mean_size": 9.5, "mean_absolute_difference_in_changes_between_members_as_percent_of_their_mean_size": 67.5}}}, {"quantity": "the path's highest free energy above the separate reactants at 25 °C, in kJ/mol", "methods_and_checks": ["Each cluster is a free molecule, whose name gives the bond that breaks after a dash, or as atoms 1 and 2 of its SMILES, and one step's rate isn't a film's etch rate. The functionals' values are def2-TZVPD single points by PySCF 2.15.1, in SMD water unless another continuum is named, on B3LYP-D4's structures, which a learned potential proposed, and with B3LYP-D4's vibrations. Any CCSD(T) is Psi4 1.11's DLPNO, with MP2's correction to the basis limit and ωB97M-V's solvation. The separate reactants are the cluster alone, and the etchant with its waters, each at 1 mol/L but for water, which is pure. Every method's barrier is along the path whose top is the lowest found by ωB97M-V, though it may start from a minimum beside that path, and every method's highest free energy is on that same path, which needn't be the lowest by the other methods. These calculations missed their check against measurements. ωB97M-V's barriers are 13 kJ/mol (17%) off on average for molecules in water, and order 49 of 53 clearly different pairs rightly, but its differences are about as far off as the measured ones are large. Against films' etch rates it's 27 kJ/mol (30%) off for Si, Ge and their compounds, and 44 (54%) too low for metals' oxides. It orders only 24 of 35 clear pairs of films rightly, and wrongly makes nitride faster than silica in dilute HF, and Ge slower than Si in H₂O₂.", "A metal starts with at most four neighbours here, fewer than it has in many solids, and so may react far more easily than its film. Its levels include its uptake of water, which is taken to be fast, so they aren't like for like with a nonmetal's. It can take up only the case's own few waters, which it shares with any second metal, so it may still have too few.", {"for": ["OH⁻", "H₃O⁺ (hydrolysis)"], "about": "Water's own path also runs in such a bath, so a barrier above water's doesn't mean that this etchant slows the step."}, {"for": ["HF with H₃O⁺", "HCl"], "about": "The etchant's parts start together, and the cost of bringing them together from a dilute bath is left out."}], "members": [{"member": "water", "ωB97M-V": -40.3, "PBE0-D3(BJ)": -22.2, "r²SCAN-D4": -45.4, "LC-ωPBE-D3(BJ)": -34.5, "ωB97M-V in C-PCM": -65.8}, {"member": "OH⁻", "ωB97M-V": -74.1, "PBE0-D3(BJ)": -49.7, "r²SCAN-D4": -75.4, "LC-ωPBE-D3(BJ)": -60.8, "ωB97M-V in C-PCM": -110.1}, {"member": "H₃O⁺ (hydrolysis)", "ωB97M-V": -74.1, "PBE0-D3(BJ)": -53.3, "r²SCAN-D4": -68.1, "LC-ωPBE-D3(BJ)": -64.0, "ωB97M-V in C-PCM": -101.3}, {"member": "HF", "ωB97M-V": -79.9, "PBE0-D3(BJ)": -54.1, "r²SCAN-D4": -72.0, "LC-ωPBE-D3(BJ)": -70.0, "ωB97M-V in C-PCM": -103.8}, {"member": "F⁻", "ωB97M-V": -56.6, "PBE0-D3(BJ)": -35.1, "r²SCAN-D4": -55.4, "LC-ωPBE-D3(BJ)": -44.8, "ωB97M-V in C-PCM": -93.1}, {"member": "HF₂⁻", "ωB97M-V": -59.7, "PBE0-D3(BJ)": -38.6, "r²SCAN-D4": -58.9, "LC-ωPBE-D3(BJ)": -48.1, "ωB97M-V in C-PCM": -97.3}, {"member": "HF with H₃O⁺", "ωB97M-V": -141.0, "PBE0-D3(BJ)": -106.5, "r²SCAN-D4": -120.9, "LC-ωPBE-D3(BJ)": -123.3, "ωB97M-V in C-PCM": -162.7}, {"member": "H₃PO₄", "ωB97M-V": -96.7, "PBE0-D3(BJ)": -76.2, "r²SCAN-D4": -92.4, "LC-ωPBE-D3(BJ)": -87.8, "ωB97M-V in C-PCM": -112.7}, {"member": "HCl", "ωB97M-V": -79.8, "PBE0-D3(BJ)": -57.1, "r²SCAN-D4": -73.8, "LC-ωPBE-D3(BJ)": -74.3, "ωB97M-V in C-PCM": -106.8}, {"member": "H₂O₂, keeping its O–O bond", "ωB97M-V": -51.7, "PBE0-D3(BJ)": -37.2, "r²SCAN-D4": -63.0, "LC-ωPBE-D3(BJ)": -39.9, "ωB97M-V in C-PCM": -78.4}], "agreement": {"margin": 4.0, "all methods": {"on_each_member's_sign": {"agree": 10, "disagree": 0}, "on_each_pair's_order": {"agree": 34, "disagree": 3, "too_close_to_tell": 8}}, "PBE0-D3(BJ) against ωB97M-V": {"on_each_member's_sign": {"agree": 10, "disagree": 0}, "on_each_pair's_order": {"agree": 38, "disagree": 0, "too_close_to_tell": 7}, "mean_difference": 22.4, "mean_absolute_difference_as_percent_of_the_mean_size": 29.7, "mean_absolute_difference_in_changes_between_members_as_percent_of_their_mean_size": 18.6}, "r²SCAN-D4 against ωB97M-V": {"on_each_member's_sign": {"agree": 10, "disagree": 0}, "on_each_pair's_order": {"agree": 37, "disagree": 2, "too_close_to_tell": 6}, "mean_difference": 2.86, "mean_absolute_difference_as_percent_of_the_mean_size": 8.5, "mean_absolute_difference_in_changes_between_members_as_percent_of_their_mean_size": 30.7}, "LC-ωPBE-D3(BJ) against ωB97M-V": {"on_each_member's_sign": {"agree": 10, "disagree": 0}, "on_each_pair's_order": {"agree": 42, "disagree": 0, "too_close_to_tell": 3}, "mean_difference": 10.6, "mean_absolute_difference_as_percent_of_the_mean_size": 14.1, "mean_absolute_difference_in_changes_between_members_as_percent_of_their_mean_size": 13.2}, "ωB97M-V in C-PCM against ωB97M-V": {"on_each_member's_sign": {"agree": 10, "disagree": 0}, "on_each_pair's_order": {"agree": 37, "disagree": 1, "too_close_to_tell": 7}, "mean_difference": -27.8, "mean_absolute_difference_as_percent_of_the_mean_size": 36.9, "mean_absolute_difference_in_changes_between_members_as_percent_of_their_mean_size": 26.0}}}, {"quantity": "the free energy of the whole reaction with the neutral reagent, between separate molecules with no explicit water at 25 °C, in kJ/mol", "methods_and_checks": ["Each cluster is a free molecule, whose name gives the bond that breaks after a dash, or as atoms 1 and 2 of its SMILES, and one step's rate isn't a film's etch rate. The functionals' values are def2-TZVPD single points by PySCF 2.15.1, in SMD water unless another continuum is named, on B3LYP-D4's structures, which a learned potential proposed, and with B3LYP-D4's vibrations. Any CCSD(T) is Psi4 1.11's DLPNO, with MP2's correction to the basis limit and ωB97M-V's solvation. The separate reactants are the cluster alone, and the etchant with its waters, each at 1 mol/L but for water, which is pure.", "Against eight measured equilibria, ωB97M-V's net reactions are 28 kJ/mol (109%) too favourable for the four in which HF replaces a borate's OH, and 6 (47%) off on average for the rest.", {"for": ["HF"], "about": "Against the NBS tables (Wagman et al., J. Phys. Chem. Ref. Data 11, Suppl. 2, 1982), ωB97M-V in SMD hydrates a lone HF 14 kJ/mol (43%) too weakly, and a water 4 kJ/mol (16%) too strongly, which by itself makes the side with HF too high."}], "members": [{"member": "water", "note": "The form of [OH][Sc]([OH])(<-[OH2])[NH][Sc](<-[OH2])([Cl])[Cl] that is used has NH₂(Sc)(Sc) and OH(Sc) in place of the named form's NH(Sc)(Sc) and OH₂(Sc), since none was found that is clearly lower by ωB97M-V. The form of [NH2][Sc]([OH])([OH])<-[OH2] that is used has NH₃(Sc) and OH(Sc) in place of the named form's NH₂(Sc) and OH₂(Sc), since none was found that is clearly lower by ωB97M-V.", "ωB97M-V": -47.9, "PBE0-D3(BJ)": -40.1, "r²SCAN-D4": -46.1, "LC-ωPBE-D3(BJ)": -44.5, "CCSD(T)": -46.2, "ωB97M-V in C-PCM": -49.7}, {"member": "HF", "note": "The form of [OH][Sc]([OH])(<-[OH2])[NH][Sc](<-[OH2])([Cl])[Cl] that is used has NH₂(Sc)(Sc) and OH(Sc) in place of the named form's NH(Sc)(Sc) and OH₂(Sc), since none was found that is clearly lower by ωB97M-V. The form of [NH2][Sc]([OH])([OH])<-[OH2] that is used has NH₃(Sc) and OH(Sc) in place of the named form's NH₂(Sc) and OH₂(Sc), since none was found that is clearly lower by ωB97M-V.", "ωB97M-V": -101.9, "PBE0-D3(BJ)": -94.6, "r²SCAN-D4": -103.1, "LC-ωPBE-D3(BJ)": -101.5, "CCSD(T)": -98.5, "ωB97M-V in C-PCM": -93.3}, {"member": "H₃PO₄", "note": "The form of [OH][Sc]([OH])(<-[OH2])[NH][Sc](<-[OH2])([Cl])[Cl] that is used has NH₂(Sc)(Sc) and OH(Sc) in place of the named form's NH(Sc)(Sc) and OH₂(Sc), since none was found that is clearly lower by ωB97M-V. The form of [NH2][Sc]([OH])([OH])<-[OH2] that is used has NH₃(Sc) and OH(Sc) in place of the named form's NH₂(Sc) and OH₂(Sc), since none was found that is clearly lower by ωB97M-V.", "ωB97M-V": -75.1, "PBE0-D3(BJ)": -72.2, "r²SCAN-D4": -75.3, "LC-ωPBE-D3(BJ)": -74.7, "CCSD(T)": -76.6, "ωB97M-V in C-PCM": -72.0}, {"member": "HCl", "note": "The form of [OH][Sc]([OH])(<-[OH2])[NH][Sc](<-[OH2])([Cl])[Cl] that is used has NH₂(Sc)(Sc) and OH(Sc) in place of the named form's NH(Sc)(Sc) and OH₂(Sc), since none was found that is clearly lower by ωB97M-V. The form of [NH2][Sc]([OH])([OH])<-[OH2] that is used has NH₃(Sc) and OH(Sc) in place of the named form's NH₂(Sc) and OH₂(Sc), since none was found that is clearly lower by ωB97M-V.", "ωB97M-V": -87.2, "PBE0-D3(BJ)": -85.4, "r²SCAN-D4": -88.3, "LC-ωPBE-D3(BJ)": -81.8, "CCSD(T)": -90.7, "ωB97M-V in C-PCM": -79.3}, {"member": "H₂O₂, keeping its O–O bond", "note": "The form of [OH][Sc]([OH])(<-[OH2])[NH][Sc](<-[OH2])([Cl])[Cl] that is used has NH₂(Sc)(Sc) and OH(Sc) in place of the named form's NH(Sc)(Sc) and OH₂(Sc), since none was found that is clearly lower by ωB97M-V. The form of [NH2][Sc]([OH])([OH])<-[OH2] that is used has NH₃(Sc) and OH(Sc) in place of the named form's NH₂(Sc) and OH₂(Sc), since none was found that is clearly lower by ωB97M-V.", "ωB97M-V": -59.8, "PBE0-D3(BJ)": -52.3, "r²SCAN-D4": -67.0, "LC-ωPBE-D3(BJ)": -53.2, "CCSD(T)": -61.8, "ωB97M-V in C-PCM": -59.6}], "agreement": {"margin": 4.0, "all methods": {"on_each_member's_sign": {"agree": 5, "disagree": 0}, "on_each_pair's_order": {"agree": 10, "disagree": 0}}, "PBE0-D3(BJ) against ωB97M-V": {"on_each_member's_sign": {"agree": 5, "disagree": 0}, "on_each_pair's_order": {"agree": 10, "disagree": 0}, "mean_difference": 5.46, "mean_absolute_difference_as_percent_of_the_mean_size": 7.3, "mean_absolute_difference_in_changes_between_members_as_percent_of_their_mean_size": 12.3}, "r²SCAN-D4 against ωB97M-V": {"on_each_member's_sign": {"agree": 5, "disagree": 0}, "on_each_pair's_order": {"agree": 10, "disagree": 0}, "mean_difference": -1.58, "mean_absolute_difference_as_percent_of_the_mean_size": 3.1, "mean_absolute_difference_in_changes_between_members_as_percent_of_their_mean_size": 14.0}, "LC-ωPBE-D3(BJ) against ωB97M-V": {"on_each_member's_sign": {"agree": 5, "disagree": 0}, "on_each_pair's_order": {"agree": 10, "disagree": 0}, "mean_difference": 3.24, "mean_absolute_difference_as_percent_of_the_mean_size": 4.4, "mean_absolute_difference_in_changes_between_members_as_percent_of_their_mean_size": 12.9}, "CCSD(T) against ωB97M-V": {"on_each_member's_sign": {"agree": 5, "disagree": 0}, "on_each_pair's_order": {"agree": 10, "disagree": 0}, "mean_difference": -0.38, "mean_absolute_difference_as_percent_of_the_mean_size": 3.3, "mean_absolute_difference_in_changes_between_members_as_percent_of_their_mean_size": 12.9}, "ωB97M-V in C-PCM against ωB97M-V": {"on_each_member's_sign": {"agree": 5, "disagree": 0}, "on_each_pair's_order": {"agree": 10, "disagree": 0}, "mean_difference": 3.6, "mean_absolute_difference_as_percent_of_the_mean_size": 5.8, "mean_absolute_difference_in_changes_between_members_as_percent_of_their_mean_size": 21.0}}}]}